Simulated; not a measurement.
{"formula": "Sc2CoIr3Si4", "space_group": "P-4m2", "property": "plasma frequency and Fermi velocity", "method": {"name": "r²SCAN", "program": "The DFT code and BoltzTraP2 26.3.1", "known_error": "In our tests on 28 metals, its plasma frequencies missed the measured ones by 13% in the median and were mostly too high, most of all in the magnets Fe and FeSn, at 1.7 and 2.6 times the measured."}, "notes": ["BoltzTraP2 interpolated the bands from 845 irreducible k-points. The sums over the Fermi surface are at 300 K, without spin–orbit coupling. The plasma frequency is Drude's, unscreened. All electrons are taken to have one mean free path λ, which isn't calculated. Correlations that make electrons heavier are left out.", "The remaining notes are on the crystal's structure and ground state.", "r²SCAN puts the magnetic metals Cr, Fe and Co too low in energy beside many of their compounds, so one that has been made can seem unstable, most of all where that element is among its competing phases."], "values": {"plasma_frequency_eV": 3.81, "rms_fermi_velocity_1e5_m_per_s": 3.83, "resistivity_times_mean_free_path_1e-16_ohm_m2": 14.5, "lowest_plasma_frequency_eV": 2.53, "highest_plasma_frequency_eV": 4.31, "resistivity_times_mean_free_path_along_best_axis_1e-16_ohm_m2": 11.5, "resistivity_times_mean_free_path_along_worst_axis_1e-16_ohm_m2": 29.7}, "structure": {"cell": {"a": 3.913, "c": 9.988}, "sites": [["Sc", "2g", 0, 0.5, 0.2394], ["Co", "1a", 0, 0, 0], ["Ir", "1b", 0.5, 0.5, 0], ["Ir", "2g", 0, 0.5, 0.6376], ["Si", "1c", 0.5, 0.5, 0.5], ["Si", "1d", 0, 0, 0.5], ["Si", "2g", 0, 0.5, 0.872]], "relaxed_in": "r²SCAN", "starting_structure": "a calculated one from the Alexandria database"}, "ground_state": {"method": "r²SCAN", "program": "dft", "energy_above_hull_meV_per_atom": 71, "magnetic_order": "none"}, "notes_on_the_results": {"notes": ["The plasma frequency is 4.31 eV in the ab plane and 2.53 along c, with a root mean square of 3.81. On their own k-mesh, these sums have 0.58 states per eV and atom at the Fermi level.", "The resistivity times λ is 11.5 × 10⁻¹⁶ Ω m² in the ab plane and 29.7 along c, with a harmonic mean of 14.5."]}, "run_times": {"this_property": ["r²SCAN single point with band energies (10 atoms, 294 k-points, bands at 60 k-points): 28 s on 4 vCPUs (Intel Xeon).", "r²SCAN single point with band energies, 6 runs (10 atoms, 294 k-points): from 13 s (bands at 140 k-points) to 27 s (bands at 845 k-points) on 16 vCPUs, summing to 2.0 min.", "BoltzTraP2, band interpolation and Boltzmann transport, 4 runs (10 atoms, 7 bands): from 4 s (60 irreducible k-points) to 8 s (845 irreducible k-points) on 4 vCPUs (Intel Xeon), summing to 21 s.", "Together these used 36 vCPU-minutes."]}}